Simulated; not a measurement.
{"formula": "Mg2Si5N8", "space_group": "Cc", "property": "second-order optical susceptibility", "method": {"name": "r²SCAN perturbation theory to third order, for the electrons at low frequency with the ions held", "program": "The DFT code for the response for the crystal's structure, with our own scripts for the figures over directions", "known_error": "In our tests on 17 crystals with gaps over 1.5 eV in r²SCAN, a main entry was typically 15% from the one measured with infrared light and at worst 3 times it, in NaNO₂, and small entries were far rougher."}, "notes": ["The response has local fields but no excitons, and keeps r²SCAN's own gap, which is about 3.9 eV on its k-mesh, though a mesh can miss the band edges.", "d is half of χ⁽²⁾, in Voigt's notation with x along a, y along b and z normal to both. Symmetry, and Kleinman's at low frequency, gives the entries that aren't listed, and all change sign in the inverted crystal.", "A powder's d is Kurtz and Perry's root mean square over orientations, which ignores phase matching. The largest d is a size, without its sign.", "Miller's ratio is the powder's d over the cube of the mean linear susceptibility.", "The remaining notes are on the crystal's structure and ground state.", "The gap in r²SCAN is typically 20 to 30% too narrow, by our tests."], "structure": {"cell": {"a": 14.104, "b": 5.356, "c": 9.542, "beta": 110.98}, "sites": [["Mg", "4a", 0, 0.2368, 0], ["Mg", "4a", 0.0514, 0.2595, 0.6291], ["Si", "4a", 0.0288, 0.2249, 0.3183], ["Si", "4a", 0.2192, 0.0047, 0.0171], ["Si", "4a", 0.2253, 0.3119, 0.271], ["Si", "4a", 0.3319, 0.1856, 0.823], ["Si", "4a", 0.3348, 0.4938, 0.5812], ["N", "4a", 0.0937, 0.0455, 0.4749], ["N", "4a", 0.1007, 0.3964, 0.2335], ["N", "4a", 0.2461, 0.0152, 0.3549], ["N", "4a", 0.2585, 0.2783, 0.1142], ["N", "4a", 0.2898, 0.2257, 0.6319], ["N", "4a", 0.3165, 0.4858, 0.891], ["N", "4a", 0.4561, 0.0886, 0.8958], ["N", "4a", 0.4628, 0.4819, 0.6742]], "relaxed_in": "r²SCAN", "starting_structure": "a calculated one from the Open Quantum Materials Database"}, "values": {"powder_d_pm_per_V": 0.8, "largest_d_with_pump_and_harmonic_polarised_alike_pm_per_V": 1.6, "light_polarised_for_that_d": "along c", "d_pm_per_V": {"d13": 1.03, "d33": -0.96, "d11": -0.39, "d31": 0.35, "d32": 0.35, "d12": -0.26}, "refractive_indices_for_light_polarised": {"along b": 1.956, "at θ = 10° from z and φ = 0° from x": 1.986, "at θ = 80° from z and φ = 180° from x": 1.995}, "miller_ratio_pm_per_V": 0.032}, "ground_state": {"method": "r²SCAN", "program": "dft", "energy_above_hull_meV_per_atom": 56, "magnetic_order": "none"}, "notes_on_the_results": {"notes": ["The structure was relaxed with older ones."]}, "run_times": {"this_property": ["r²SCAN DFPT Raman tensors and χ⁽²⁾ with their ground state (30 atoms, 18 k-points, further k-points of its own for the field's response): 3.8 min on 16 vCPUs (Intel Xeon)."]}}